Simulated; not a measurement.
{"formula": "Y2Au3Al", "space_group": "Fmmm", "property": "optical response and colour of a metal", "method": {"name": "r²SCAN", "program": "dft", "known_error": "In our tests on 21 metals, its reflectance near 633 nm missed the measured one by 4 percentage points in the median, but by 19 to 28 in copper, TiN and AuAl₂, and in an earlier test by 38 in VN."}, "notes": ["The spectrum is that of independent particles, without local fields or spin–orbit coupling. The free electrons' damping isn't calculated, but taken as 0.1 eV. The transitions between bands are smeared by 0.1 eV, and their lifetimes, which would smooth peaks and dips, are left out.", "A reflectance is a flat surface's at normal incidence, and the colour is that of its mirror reflection in daylight. They and ε are means over polarisations. The film is free-standing and has that mean ε, and the sunlight is AM1.5G. The sphere is far smaller than the wavelength, and a value for a range is a mean over photon energy.", "r²SCAN puts the filled d bands of Au too high, so any transitions from them begin too low, in a true metal by some tenths of an eV.", "The lowest plasmon is taken as the first energy at which ε₁ rises through zero with an ε₂ under 2, or under 5 if that zero is sharp. The strongest peak of energy loss can lie far higher. Over 8 eV ε₁ often grazes zero, so the plasmon can be many eV wide, and another zero could have counted. Its energy hasn't been tested against measurement."], "values": {"unscreened_plasma_energy_of_free_electrons_eV": 4.58, "least_unscreened_plasma_energy_over_polarisations_eV": 4.36, "polarisation_of_plasmon_and_onset": "along a", "lowest_plasmon_eV": 12.55, "interband_onset_eV": null, "reflectance_percent": {"450 nm": 39, "550 nm": 55, "633 nm": 59, "650 nm": 59}, "permittivity_at_633_nm": {"ε1": -6.4, "ε2": 12}, "interband_ε2": {"0.5 eV": 60, "0.75 eV": 56, "1 eV": 34, "1.25 eV": 21, "1.5 eV": 14, "2 eV": 11, "3 eV": 6.4, "5 eV": 7.4}, "plasmonic_quality_−ε1/ε2_at_633_nm": 0.53, "colour_CIELAB": {"L*": 79, "a*": -2, "b*": 16, "C*": 16}, "sunlight_absorbed_by_an_opaque_piece_percent": 37, "daylight_through_a_10_nm_film_percent": 40, "width_of_hyperbolic_range_eV": 0.0, "absorption_of_a_small_sphere_in_water_um2_per_um3": {"400 to 700 nm": 29, "700 to 1350 nm": 5.9}, "mean_interband_ε2_from_800_to_2500_nm": 36}, "structure": {"cell": {"a": 6.947, "b": 9.212, "c": 15.919}, "sites": [["Y", "8f", 0.25, 0.25, 0.25], ["Y", "8g", 0.2431, 0, 0], ["Au", "8i", 0, 0, 0.1732], ["Au", "16m", 0, 0.2365, 0.413], ["Al", "8i", 0, 0, 0.333]], "relaxed_in": "r²SCAN", "starting_structure": "a calculated one from the Alexandria database"}, "ground_state": {"method": "r²SCAN", "program": "dft", "energy_above_hull_meV_per_atom": 56, "magnetic_order": "none"}, "notes_on_the_results": {"notes": ["The free electrons' plasma energy is 4.58 eV (4.9 along a, 4.4 along b and 4.5 along c). The plasmon is given for light polarised along a, where the crystal conducts best. That polarisation's ε₁ first rises through zero at 4.07 eV, but with an ε₂ of 5.6 that is too damped to count as a plasmon. The lowest zero that is sharp, or has little loss, is the plasmon at 12.55 eV.", "Up to 8 eV, the mean ε₂ of the transitions between bands has a local peak of 8.1 at 5.7 eV. For light polarised along a, the ε₂ of the transitions between bands is already over 1 at 0.3 eV, the lowest energy that is looked at, so no onset is given. A clear window, in which it stays under 1 just above the plasmon, is looked for only where the plasmon lies under 5 eV.", "At 633 nm, by axis, ε is −2.7 + 14i along a, −8.3 + 12i along b and −8.2 + 11i along c. Depending on the polarisation, it reflects 52% along a, 63% along b and 63% along c, a contrast of 11 points.", "Between 0.5 and 5 eV, a small sphere of it in water absorbs with its most prominent peak at 2.62 eV, where its cross-section for each volume is 38 μm² per μm³ and ε is −1.3 + 5.5i for the polarisation that absorbs most. By 5 eV that cross-section has risen further, to 57. The sphere's plasmon needs ε₁ near −3.5 and a small ε₂.", "From 2.74 eV to 4.07 eV, ε₁ is negative for one polarisation and positive for another, and that is the widest of several such stretches. But to count as hyperbolic it has to be larger in size than ε₂ in both, and no such range is 0.05 eV wide. Within that stretch it comes nearest at 2.95 eV, where ε is −1.9 + 7.1i along a, 1.1 + 5.6i along b and 1.6 + 6.3i along c."]}, "run_times": {"this_property": ["r²SCAN single point with independent-particle optics (12 atoms, 240 k-points, 120-point k-mesh for the optics, 177 bands, k·p interpolation between the k-points): 3.5 min on 4 vCPUs (Intel Xeon)."]}}